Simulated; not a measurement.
{"formula": "BiVO4", "space_group": "I4_1/a", "property": "a calculation that gave no result", "of": {"calculation": "a search for hops in a learned potential", "settings": {"ion": "Bi", "by": "interstitial"}}, "method": {"name": "a search for hops in a learned potential, for the crystal as relaxed in r²SCAN", "program": "UPET 0.3.1, and the DFT code"}, "notes": ["The remaining notes are on the crystal's structure and ground state.", "With spin–orbit coupling a gap in r²SCAN is usually too narrow, so it needn't be nearer the real one than the gap without."], "structure": {"origin_choice": 2, "cell": {"a": 5.121, "c": 11.621}, "sites": [["Bi", "4a", 0, 0.25, 0.125], ["V", "4b", 0, 0.25, 0.625], ["O", "16f", 0.1391, 0.0011, 0.7037]], "relaxed_in": "r²SCAN", "starting_structure": "a calculated one from the Materials Project"}, "ground_state": {"method": "r²SCAN", "program": "dft", "energy_above_hull_meV_per_atom": 0, "magnetic_order": "none"}, "notes_on_the_results": {"notes": ["No barrier is given for interstitial Bi, since the search in the learned potential failed to reach the saddle of a hop that may decide the barrier, and a second search, in PET-OMat, gave no sound path either. So DFT had no sound path to calculate. The search ran in the learned potential PET-MAD, in a supercell of 72 atoms that repeats every 10.0 Å, with the crystal's lattice held. The interstitial and its saddles were then relaxed again in a cell of 288 atoms (15.5 Å), whose energies are given. The potential has no notion of charge. The interstitial can rest in several forms. Form A is at (0.00, 0.75, 0.57), with 6 O at 2.20 to 2.41 Å and 3 V at 2.95 Å. Form B, which is 0.01 eV lower, is at (0.00, 0.25, 0.83), with 6 O at 2.26 to 2.37 Å and 3 V at 2.93 Å. Energies are counted from the interstitial's lowest form. The interstitial's lowest hops are one from form B to form A, in which 2 atoms move together, by 2.62 and 2.60 Å, with its saddle at 0.06 eV (1.86 in the smaller cell); one from form A to form A, in which 2 atoms move together, by 2.64 and 2.62 Å, at 0.43 eV; one from form B to form B, in which 2 atoms move together, by 2.60 and 2.60 Å, at 0.44 eV; one from form B to form A, in which 2 atoms move together, by 4.36 and 2.62 Å, at 1.26 eV (1.57 in the smaller cell); one from form B to form B, of 3.22 Å in the ac plane, at 1.29 eV. Of 28 candidate hops, 21 were followed to a saddle, and 5 of those proved to be several hops in a row. As the potential relaxes them, without DFT, the hops that it followed to a saddle cross the crystal along [110] at 0.06 eV, which fails a check and may be far off. That figure doesn't count as a value. Halfway along, and roughly relaxed by the potential in the smaller cell, one hop whose saddle wasn't reached lies at 0.39 eV. The search broke down there, so that is no result. Its band had its highest image at 58.09 eV when given up, which is no result either. The search was then repeated with PET-OMat as the potential. As the potential relaxes them, without DFT, the hops that it followed to a saddle cross the crystal along a, or along a like direction in a separate row at 0.36 eV, which fails a check and may be far off. That figure doesn't count as a value. Halfway along, and roughly relaxed by the potential in the smaller cell, one hop whose saddle wasn't reached lies at 1.97 eV. The search broke down there, so that is no result. Its band had its highest image at 21.55 eV when given up, which is no result either. Every barrier, place, length and energy here, but the perfect crystal's, comes from structures that the learned potential relaxed and DFT didn't. Fixed settings of the search for hops, unless a run says otherwise: BFGS relaxes the defect's forms to 0.015 eV/Å or for 150 steps, whichever comes first. A band starts with 5 to 9 images between its ends, and has springs of 1 eV/Å² and the improved tangent. FIRE moves it to 0.3 eV/Å or for 25 steps, and then, with its top image climbing and looser limits for the others, to 0.04 eV/Å or for 80 steps. A band that passes a resting place is split there. A top image that hasn't settled is then moved on its own, by BFGS. A hop is given up if its ends relax to other places, if over 0.12 eV/Å is left on its top image, or if an atom jumps over 2.2 Å between images. In a larger cell BFGS relaxes each form and saddle to 0.01 eV/Å or for 110 steps, with a saddle kept from moving along its band. Any band still running 120 minutes into the search is stopped, and so is any relaxation at 180 minutes. Within one search, any second potential only recalculates the energies, with no atom moved, and its figures aren't given here.", "The remaining notes are on the crystal's structure and ground state.", "The crystal's relaxation began in space group C2/c with 12 atoms in the primitive cell, and ended within 0.03 Å of the higher symmetry of space group I4_1/a.", "Without spin–orbit coupling, a wide gap in r²SCAN of an oxide of Bi is typically within about 10% of the measured edge of absorption."]}, "run_times": {"this_calculation": ["The learned potential PET-MAD, relaxations and nudged elastic bands for an interstitial's hops (73 atoms, at least 21 paths, minima and saddles relaxed again with 289 atoms): 87 min on 16 vCPUs (Intel Xeon).", "The learned potential PET-OMat, relaxations and nudged elastic bands for an interstitial's hops (73 atoms, at least 16 paths, minima and saddles relaxed again with 289 atoms): 56 min on 16 vCPUs (Intel Xeon).", "Together these used 38 vCPU-hours."]}}